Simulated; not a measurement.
{"what": "Modifying a surface, as before an etch: added I, on bare Cu(110)", "coverage": "1 I atom in the cell, which is 1.4 per nm², or 1/8 for each (1×1) cell of the unreconstructed face", "series": "The coverage changes, through 1, 2, 4, 6 and 8 in the cell.", "method": "Plane-wave PAW DFT in our DFT code, with a smooth cutoff centred on 570 eV, a Γ-centred 3×5 mesh, a dipole correction, and Gaussian smearing of 0.2 eV, extrapolated to zero. Slabs and gases were relaxed in r²SCAN+rVV10. RPBE and rev-vdW-DF2 are single points on the r²SCAN+rVV10 structures and lattice, and of those only rev-vdW-DF2 has dispersion. The cell keeps the untreated lattice, so a modified layer can be strained. Energies have no zero-point, thermal or spin–orbit terms, and none is a barrier. Each slab's energy had a search for lower electronic states, spin-polarised ones included. Each gas is the lowest of a few shapes, in each functional's own lowest spin, which needn't be the measured ground state.", "starting_surface": "Cu₆₄, over 71.7 Å². The slab was cut from the bulk crystal, with 8 atomic layers. The lowest 3 are held at the bulk's places.", "search": "Basin hopping with short anneals, on the learned potentials PET-MAD-XS and PET-MAD-S (1.6), which have no spin, tried 7,568 structures, with the added atoms on the surface, in its bonds and beneath it. The lowest structures with other added elements were also tried here, first on a learned potential. The surface's own atoms could move, but none was added or lost. A structure didn't count if a molecule had come off, if two like added atoms had bonded, if one lay among the held atoms, or if it stood over 6 Å above the starting top. DFT calculated 5 of them and relaxed 2, with PET-MAD-S choosing the optimiser's steps. DFT ranked them without spin, apart from the few that had a search for lower states. The lowest in this cell needn't be the real surface's form, nor one that it can reach.", "known_errors": "This kind's check against measurements passed for structures, and missed for energies and levels. In r²SCAN+rVV10, 25 bond lengths of adatoms on metals, Si and Ge were off by a mean 1.3% (0.03 Å), and the commonest site was right in all 30 layers, though for I on Ni(100) the lowest structure was a rebuilt one, and not the measured overlayer. It overbound H, O, Cl and I on metals by a mean 12% of the bond to the free atom (0.41 eV in 14 cases, against a mark of 8%), and by 28% in the four with a halogen. On those 14, rev-vdW-DF2 erred by 12% and RPBE by 5%. They take the lowest calculated coverage, which can be below the measured one. In r²SCAN+rVV10, eight changes of a work function, ionisation energy or electron affinity were off by a mean 38% (0.51 eV, against a mark of 25%), and 11 of 12 measured signs were right. The largest error was 87% (2.6 eV), for O on diamond, where the search found a rebuilt layer that the real surface needn't have. Against nine measured enthalpies of reactions among main-group gases, the bare electronic energies were off by a mean 2% (0.16 eV) in r²SCAN+rVV10, 8% in RPBE, 5% in rev-vdW-DF2 and 2% in HSE06. Against four of tungsten's fluorides, which also lack spin–orbit coupling, r²SCAN+rVV10 overbound by a mean 7% (0.9 eV). Removal energies haven't been checked against measurements, and aren't etch rates. They can jump by several eV between coverages, with how well the hole heals. Of about 1,600 whose remaining atoms another calculation also reached, a fifth were over 10% lower with the rest in its lowest known form. RPBE's removal energies can be far below the others'. In one test each on Si, TiN and HfO₂, relaxing the slabs in RPBE at its own volume raised them by 1, 5 and 19% (up to 0.65 eV), which closed under a fifth of that difference. A second search, twice as hard and from another seed, ended over 0.05 eV a cell above or below the first in 3 of 78 plain overlayers, and in 33 of 76 rebuilt layers. Those 33 differed by a median 3% of the mean reaction energy (0.04 eV), and four by over 10%. On the same structures and one k-point, VASP differed from our DFT code by a mean 0.7% in both 173 reaction energies (0.01 eV) and 100 removal energies (0.03 eV).", "lowest_structure_in_r²SCAN+rVV10": "The added atoms lie on the surface, and break none of its back bonds.", "reaction_energies_eV (negative is downhill)": [{"reaction": "1/2 I₂(g) → I(surface)", "mean_from_the_starting_surface": {"r²SCAN+rVV10": -2.26, "RPBE": -1.38, "rev-vdW-DF2": -1.91}, "methods_on_its_sign": "they agree"}, {"reaction": "I(g) → I(surface)", "mean_from_the_starting_surface": {"r²SCAN+rVV10": -3.31, "RPBE": -2.37, "rev-vdW-DF2": -3.03}, "methods_on_its_sign": "they agree"}, {"reaction": "HI(g) → I(surface) + 1/2 H₂(g)", "mean_from_the_starting_surface": {"r²SCAN+rVV10": -2.22, "RPBE": -1.34, "rev-vdW-DF2": -1.9}, "methods_on_its_sign": "they agree"}], "taking_off_an_atom": {"about": "The energy to take one atom of the surface into the gas, alone or with ligands from within 5 Å. PET-MAD-S ranked up to 12 unlike atoms that have enough within that reach, mostly with only their own and the nearest others, and DFT relaxed what the easiest of those left behind. That had no further search, so each value is an upper bound on its reaction's energy in this cell. A lone atom was taken from a modified site. Bonds and moves are net changes, since a like atom can drop into the hole. Only these products were tried.", "from_this_surface": [{"leaves_as": "Cu(g)", "its_unpaired_electrons_in_r²SCAN+rVV10": 1, "energy_eV": {"r²SCAN+rVV10": 4.41, "RPBE": 3.16, "rev-vdW-DF2": 3.82}, "methods_on_the_sign": "they agree", "bonds_cut": {"Cu–Cu": 7, "Cu–I": 1}, "atoms_tried": 1, "largest_move_of_the_rest_Å": 0.23}, {"leaves_as": "CuI(g)", "its_unpaired_electrons_in_r²SCAN+rVV10": 0, "energy_eV": {"r²SCAN+rVV10": 4.61, "RPBE": 2.81, "rev-vdW-DF2": 3.88}, "methods_on_the_sign": "they agree", "bonds_cut": {"Cu–Cu": 7, "Cu–I": 4}, "its_ligands": "It had none of its 1 ligand, and took 1 from other atoms.", "atoms_tried": 5, "largest_move_of_the_rest_Å": 0.11}], "from_the_starting_surface": [{"leaves_as": "Cu(g)", "its_unpaired_electrons_in_r²SCAN+rVV10": 1, "energy_eV": {"r²SCAN+rVV10": 4.51, "RPBE": 3.31, "rev-vdW-DF2": 3.91}, "methods_on_the_sign": "they agree", "bonds_cut": {"Cu–Cu": 7}, "atoms_tried": 3, "largest_move_of_the_rest_Å": 0.06}]}, "the_modified_layer": {"about": "All in r²SCAN+rVV10, as means over each group. For the surface's own atoms, two numbers are the values before and after the modification. Bonds are judged by distance. A back bond joins two of the starting surface's atoms, other than H and terminal groups, and counts as broken once it's 25% longer or another atom has gone into it. ICOHP (more negative for a stronger covalent bond, and not a bond energy) and the bond order ICOBI come from our DFT code's own, still provisional projection, and compare only between bonds of the same elements. Bader's charges are left out where their basins are in doubt. Löwdin's depend on the projection, and show only trends.", "added_atoms": [{"atoms": "1 I, bonded to 4 Cu", "height_over_those_Å": 1.76, "Bader_charge_e": -0.34, "Löwdin_charge_e": -0.33, "I–Cu": {"length_Å": 2.788, "ICOHP_eV": -0.82, "ICOBI": 0.14}}], "lowest_and_highest_added_atom_over_the_starting_top_Å": [1.8, 1.8], "mean_distance_to_the_nearest_like_added_atom_Å": {"I": 7.12}, "the_surface's_atoms": [{"atoms": "4 Cu, bonded to 1 I of the added atoms", "rise_Å": 0.04, "Bader_charge_e": [0.0, 0.07], "change_of_Löwdin_charge_e": 0.09, "back_bonds_an_atom": {"before": 7.0, "kept": 7.0}, "kept_back_bonds": {"to": "Cu", "length_Å": [2.474, 2.497], "ICOHP_eV": [-0.93, -0.89], "ICOBI": [0.142, 0.135]}}], "broken_back_bonds_in_the_cell": 0}, "levels_eV": {"work_function_before_and_after": {"r²SCAN+rVV10": [4.54, 4.46], "RPBE": [4.3, 4.24], "rev-vdW-DF2": [4.73, 4.62]}, "its_change": {"r²SCAN+rVV10": -0.08, "RPBE": -0.06, "rev-vdW-DF2": -0.1}}, "other_structures": {"others_that_r²SCAN+rVV10_relaxed_to_within_0.01_to_0.2_eV_a_cell": 0, "some_with_other_sites_or_bonds (which needn't be the next lowest)": [{"r²SCAN+rVV10_energy_above_this_one_eV_a_cell": 0.6, "added_atoms": "1 I bonded to 3 Cu. Broken bonds of the surface's own: 6. New ones: 4."}]}, "structure": {"about": "Relaxed in r²SCAN+rVV10, in Cartesian Å, and without its 32 deepest atoms.", "cell": [[10.07, 0.0, 0.0], [0.0, 7.121, 0.0], [0.0, 0.0, 28.0]], "added": ["I 3.78 5.34 12.52"], "others": ["Cu 5.04 3.59 10.76", "Cu 2.51 3.59 10.76", "Cu 5.04 7.09 10.76", "Cu 2.51 7.09 10.76", "Cu 10.06 3.56 10.71", "Cu 7.55 3.56 10.71", "Cu 10.06 7.12 10.71", "Cu 7.55 7.12 10.71", "Cu 6.27 1.78 9.62", "Cu 1.28 1.78 9.62", "Cu 3.77 1.78 9.60", "Cu 8.81 1.78 9.58", "Cu 8.81 5.34 9.57", "Cu 1.24 5.34 9.54", "Cu 6.31 5.34 9.54", "Cu 3.77 5.34 9.47", "Cu 5.04 3.55 8.29", "Cu 5.04 0.01 8.29", "Cu 2.51 3.55 8.29", "Cu 2.51 0.01 8.29", "Cu 7.55 3.55 8.27", "Cu 0.00 3.55 8.27", "Cu 7.55 0.01 8.27", "Cu 0.00 0.01 8.27", "Cu 8.81 5.34 7.04", "Cu 8.81 1.78 7.03", "Cu 6.29 1.78 7.03", "Cu 1.26 1.78 7.03", "Cu 3.78 1.78 7.03", "Cu 1.26 5.34 7.02", "Cu 6.29 5.34 7.02", "Cu 3.78 5.34 7.02"]}, "run_times": ["r²SCAN+rVV10 relaxation of the starting surface in our DFT code, with other functionals' single points (64 atoms): 1,625 s on 16 vCPUs (AMD EPYC).", "r²SCAN+rVV10 relaxations of a gas in our DFT code, with other functionals' single points, 6 runs (1 to 2 atoms): 29 to 745 s each on 8 vCPUs (AMD EPYC).", "relaxations with the treatment undone, on the learned potential PET-MAD-S (1.6): 21 s on 32 vCPUs (AMD EPYC 9755).", "r²SCAN+rVV10 relaxations of the surfaces that products leave behind, in our DFT code, with other functionals' single points, 2 runs (63 to 64 atoms): 877 to 2,996 s each on 32 vCPUs (AMD EPYC, AMD EPYC 9755).", "basin hopping on the learned potentials PET-MAD-XS and PET-MAD-S (1.6), 2 runs (65 atoms): 486 to 598 s each on 16 vCPUs (AMD EPYC, Intel Xeon).", "r²SCAN+rVV10 relaxations of a coverage's candidates in our DFT code, with other functionals' single points (65 atoms): 1,626 s on 32 vCPUs (Intel Xeon).", "relaxations with a learned potential, and not DFT (65 atoms): 1 s on one shared H100."]}